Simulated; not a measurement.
{"formula": "Cs3CoCl5", "space_group": "I4/mcm", "property": "Bader charges", "method": {"name": "r²SCAN+U+rVV10 (U = 2.3 eV on Co), with Bader's analysis of the density", "program": "our DFT code", "known_error": "In our tests on over 100 crystals, our DFT code's and VASP's mean charges of an element differed by 0.01 e in the median, and by about 0.3 e at most, in perchlorates, where our DFT code's match a calculation with all the electrons."}, "notes": ["Sites are numbered by element in the order of the structure's list, and are given only where an element's atoms differ by 0.05 e or more.", "A Bader charge is not an oxidation state: in a salt it's usually smaller, and in an alloy it also counts how the atoms share the space.", "Our own script averages the atoms' charges, and gives any maximum of the density on a bond between two like atoms of a non-metal or metalloid to those atoms.", "The remaining notes are on the crystal's structure and ground state.", "In our tests on five chlorides and bromides, the gap in r²SCAN with a U was up to 1.5 eV too narrow.", "r²SCAN+U+rVV10 can choose the wrong magnetic order, or give one to a crystal that really has none."], "caution": "The crystal's structure or ground state is in some doubt; see the notes after the results.", "values": {"mean_charges_e": {"Cs": 0.87, "Co": 1.2, "Cl": -0.76}, "charges_of_unlike_sites_e": {"Cl1": -0.85, "Cl2": -0.74}, "mean_basin_volumes_Å3": {"Cs": 37.4, "Co": 12.7, "Cl": 34.6}}, "structure": {"cell": {"a": 9.081, "c": 14.465}, "sites": [["Cs", "4a", 0, 0, 0.25], ["Cs", "8h", 0.1609, 0.6609, 0], ["Co", "4b", 0, 0.5, 0.25], ["Cl", "4c", 0, 0, 0], ["Cl", "16l", 0.1429, 0.6429, 0.3423]], "relaxed_in": "r²SCAN+U+rVV10 (U = 2.3 eV on Co)", "starting_structure": "a measured one from the Crystallography Open Database"}, "ground_state": {"method": "r²SCAN+U+rVV10", "program": "our DFT code", "energy_above_hull_meV_per_atom": 0, "magnetic_order": "ferromagnetic", "kind_of_order_is_decided_in_this_method": false}, "notes_on_the_results": {"notes": ["The remaining notes are on the crystal's structure and ground state.", "The magnetic order is undecided, since the lowest states are too close to rank with confidence.", "The gap depends on the order: in r²SCAN+U+rVV10 and on the same k-points, another state, with opposed spins and no net moment, has a gap that is 0.09 eV wider."]}, "run_times": {"this_property": ["Our DFT code, r²SCAN+U+rVV10 single point with Bader charges (18 atoms, 75 k-points, spin-polarised): 35 s on 16 vCPUs (AMD EPYC)."]}}